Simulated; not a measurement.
{"series": "Capture at the levels of Al_Si–Ti_Si in β-Si₃N₄", "what_changes": "the charge", "about": "These values are gathered from the members' own records, and the series may have further members that aren't given here. A pair of members is compared in the methods that have both. The methods disagree on it if two put it in opposite orders, each by more than any stated margin, and it's otherwise too close to tell if one is within that margin. Signs are counted likewise. A percentage is null where the mean size is within the margin. Agreement between methods doesn't show that they're right.", "quantities": [{"quantity": "the level above the valence band, in eV", "methods_and_checks": ["DFT, in supercells of 120 to 224 sites, with the screened hybrid HSE06, r²SCAN with 1/ε∞ of exact exchange (DD-r²SCAN), the middle-range hybrid HISS and plain r²SCAN. Each has its own band edges and its own curves, along the line between the two charges' minima. A small v is a vacancy. HSE06's levels passed their lab check, missing 55 measured ones, mostly in Si, Ge and GaN, by 0.13 eV on average (10% of the gap), while HISS's and r²SCAN's failed it. HSE06's differences within a host missed by 0.14 eV, nearly their own mean size, its only three in oxides were about 0.4 eV too shallow, and no gate oxide or silicon nitride was checked."], "members": [{"member": "(0/-1)", "HSE06": 0.54, "DD-r²SCAN": 1.1, "HISS": 0.97, "r²SCAN": 0.14}, {"member": "(-1/-2)", "note": "Its own record has further notes.", "HSE06": 4.28, "DD-r²SCAN": 4.72, "HISS": 4.5, "r²SCAN": 3.86}], "agreement": {"margin": 0.03, "all methods": {"on_each_member's_sign": {"agree": 2, "disagree": 0}, "on_each_pair's_order": {"agree": 1, "disagree": 0}}, "DD-r²SCAN against HSE06": {"on_each_member's_sign": {"agree": 2, "disagree": 0}, "on_each_pair's_order": {"agree": 1, "disagree": 0}, "mean_difference": 0.5, "mean_absolute_difference_as_percent_of_the_mean_size": 20.7, "mean_absolute_difference_in_changes_between_members_as_percent_of_their_mean_size": 3.2}, "HISS against HSE06": {"on_each_member's_sign": {"agree": 2, "disagree": 0}, "on_each_pair's_order": {"agree": 1, "disagree": 0}, "mean_difference": 0.325, "mean_absolute_difference_as_percent_of_the_mean_size": 13.5, "mean_absolute_difference_in_changes_between_members_as_percent_of_their_mean_size": 5.6}, "r²SCAN against HSE06": {"on_each_member's_sign": {"agree": 2, "disagree": 0}, "on_each_pair's_order": {"agree": 1, "disagree": 0}, "mean_difference": -0.41, "mean_absolute_difference_as_percent_of_the_mean_size": 17.0, "mean_absolute_difference_in_changes_between_members_as_percent_of_their_mean_size": 0.5}}}, {"quantity": "the mean of the two charges' relaxation energies, in eV", "methods_and_checks": ["DFT, in supercells of 120 to 224 sites, with the screened hybrid HSE06, r²SCAN with 1/ε∞ of exact exchange (DD-r²SCAN), the middle-range hybrid HISS and plain r²SCAN. Each has its own band edges and its own curves, along the line between the two charges' minima. A small v is a vacancy. These missed their lab check: 20 in HSE06, mostly in GaN, were too large by 0.17 eV on average (53% of their mean), as an offset and not a factor, though changes within a host were good to 28%."], "members": [{"member": "(0/-1)", "note": "HSE06's, DD-r²SCAN's and r²SCAN's rest on an extended curve.", "HSE06": 0.79, "DD-r²SCAN": 0.92, "HISS": 0.98, "r²SCAN": 0.29}, {"member": "(-1/-2)", "note": "Its own record has further notes.", "HSE06": 0.75, "DD-r²SCAN": 0.8, "HISS": 0.84, "r²SCAN": 0.71}], "agreement": {"margin": 0.03, "all methods": {"on_each_member's_sign": {"agree": 2, "disagree": 0}, "on_each_pair's_order": {"agree": 0, "disagree": 1}}, "DD-r²SCAN against HSE06": {"on_each_member's_sign": {"agree": 2, "disagree": 0}, "on_each_pair's_order": {"agree": 1, "disagree": 0}, "mean_difference": 0.09, "mean_absolute_difference_as_percent_of_the_mean_size": 11.7, "mean_absolute_difference_in_changes_between_members_as_percent_of_their_mean_size": 200.0}, "HISS against HSE06": {"on_each_member's_sign": {"agree": 2, "disagree": 0}, "on_each_pair's_order": {"agree": 1, "disagree": 0}, "mean_difference": 0.14, "mean_absolute_difference_as_percent_of_the_mean_size": 18.2, "mean_absolute_difference_in_changes_between_members_as_percent_of_their_mean_size": 250.0}, "r²SCAN against HSE06": {"on_each_member's_sign": {"agree": 2, "disagree": 0}, "on_each_pair's_order": {"agree": 0, "disagree": 1}, "mean_difference": -0.27, "mean_absolute_difference_as_percent_of_the_mean_size": 35.1, "mean_absolute_difference_in_changes_between_members_as_percent_of_their_mean_size": 1150.0}}}]}